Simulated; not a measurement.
{"formula": "BaCr2O4", "space_group": "Pmmn", "property": "refractive index and optical absorption", "method": {"name": "r²SCAN+U by independent particles, moved to HSE06's gap, without excitons, local fields, phonons or spin–orbit coupling", "program": "dft", "known_error": "We have no test on magnets, and in our tests on 54 other crystals with direct gaps over 1.2 eV, it missed the refractive index measured below the gap by 3% on average."}, "notes": ["In a magnet one shift for all transitions is crude, and those within an ion's own shell, which colour many such crystals, are missing. Its magnetic order, with its orbitals, has less symmetry than the given structure, and so adds to any difference between polarisations. Domains, or warmth, would average that part out.", "The onsets share the error of HSE06's gap. In our tests on 44 magnetic insulators of 3d metals, HSE06 missed the measured gap, mostly an edge of absorption, by 0.7 eV on average, and was usually too wide.", "The remaining notes are on the crystal's structure and ground state.", "In our tests on oxides, the gap in r²SCAN with a U missed measured ones by 0.5 eV on average, and was about as often too wide as too narrow.", "r²SCAN+U can choose the wrong magnetic order, or give one to a crystal that really has none."], "caution": "The crystal's structure or ground state is in some doubt; see the notes after the results.", "values": {"refractive_index_at_long_wavelengths": 2.02, "electronic_permittivity": 4.1, "refractive_index_at_589_nm": 2.07, "refractive_index_at_589_nm_by_polarisation": {"along a": 2.08, "along b": 2.05, "along c": 2.09}, "birefringence_at_long_wavelengths": 0.039, "birefringence_at_589_nm": 0.046, "abbe_number": 30, "onset_of_direct_absorption_at_1_per_μm_eV": 4.36, "onset_above_band_gap_eV": 0.55, "onset_of_direct_absorption_at_10_per_μm_eV": 4.91, "direct_absorption_at_589_nm_per_μm": 0, "efficiency_of_an_ideal_solar_cell_0.5_μm_thick_by_direct_absorption_percent": 0.0}, "structure": {"origin_choice": 2, "cell": {"a": 5.926, "b": 12.321, "c": 5.171}, "sites": [["Ba", "2a", 0.25, 0.25, 0.1323], ["Ba", "2b", 0.25, 0.75, 0.4437], ["Cr", "4c", 0, 0, 0], ["Cr", "4e", 0.25, 0.0052, 0.5022], ["O", "4e", 0.25, 0.086, 0.8311], ["O", "4e", 0.25, 0.5803, 0.1685], ["O", "8g", -0.0029, 0.0871, 0.3335]], "relaxed_in": "r²SCAN+U (U = 1 eV on Cr)", "starting_structure": "a measured one from the Crystallography Open Database"}, "ground_state": {"method": "r²SCAN+U", "program": "dft", "energy_above_hull_meV_per_atom": 0, "magnetic_order": "antiferromagnetic"}, "notes_on_the_results": {"notes": ["Every transition is moved up by 1.26 eV, which makes the least direct gap 4.12 eV, as in HSE06. The band gap in HSE06 is 3.81 eV, and without phonons nothing is absorbed between the two.", "The transition across r²SCAN+U's least direct gap, at Γ, is weak: its Kane energy 2|p|²/m is 0.01 eV, as a mean over polarisations (0.01 along a, 0.03 along b and 0.00 along c). That is summed over the 2 transitions within about 0.03 eV of the lowest. The first transition at that point whose mean Kane energy is 1 eV or more lies 1.19 eV higher.", "Some polarisation reaches 1 per μm at 4.28 eV, and at 4.49 eV all of them do, a spread of 0.21 eV. By axis, it is first reached at 4.49 eV along a, 4.28 eV along b and 4.49 eV along c.", "Up to 11 eV, the mean ε₂, smoothed, has a peak of 6.2 at 7.6 eV.", "The remaining notes are on the crystal's structure and ground state.", "In its magnetic order, a distortion shifts atoms by up to 0.05 Å, which is averaged out in the structure that is given."]}, "run_times": {"this_property": ["HSE06 single point with band energies (28 atoms, 24 k-points, bands at 3 k-points, spin-polarised): 2.2 min on 16 vCPUs (AMD EPYC).", "r²SCAN+U single point with independent-particle optics, 2 runs (28 atoms, 120 k-points, spin-polarised): 3.2 min (1 k-point for the optics, 104 empty bands) and 49 min (142 empty bands) on 16 vCPUs (AMD EPYC).", "Together these used 15 vCPU-hours."]}}